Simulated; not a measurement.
{"film": "amorphous ZnSnO₃", "guest": "In", "charge": "+3", "method": "Plane-wave PAW DFT in our DFT code, at Γ, in fixed periodic cells with one added atom of the guest. Many starts were proposed by a learned potential, and r²SCAN found every structure here, with a cutoff of 330 eV, coarse grids and a held total spin. Energies are single points at those structures, with a free spin and the program's search for lower electronic states, in r²SCAN, r²SCAN+rVV10 and PBEsol at 570 eV, and in HSE06 and DD-PBE0 at 510 eV. (The cutoffs are smooth, and the program's warnings quote their upper ends, 10% higher.) Another method may prefer another site, spin or path than r²SCAN's. DD-PBE0 is PBE0 with 1/ε∞ of exact exchange, here 0.24. A full shell with a wide gap was tested for a magnetic state only in r²SCAN. There is no spin–orbit coupling, and no thermal or zero-point term. A cell's highest filled and lowest empty Kohn–Sham levels are given where they lie at the guest, shifted for its images, which can put them outside the gap.", "cells": "The film is modelled by 6 periodic cells, with no surface, which were chosen from 8 for a low energy and a wide gap. First the learned potential PET-MAD-S 1.6 quenched them from the melt at a median rate of about 60 K/ps, with springs to keep hot anions from pairing. r²SCAN, in an earlier build of our DFT code, then aged each by keeping whichever of over 100 local disturbances lowered it, and r²SCAN+rVV10 relaxed it to zero stress. This record uses 2 of them.", "check_against_measurements": "This film and charge haven't been checked. In the method's main check, which it missed, singly charged ions' barriers in SiO₂ and As₂Se₃ were about a quarter too low. Six looser comparisons were from 56% too low to 31% too high, and four disputed or doubtful measurements were missed by factors of 2 to 9.", "known_errors": "Cells' barriers scatter by a median 21% of their mean. A missed chain leaves a barrier too high, and a missed site too low. Searched twice as hard from another seed, 11 barriers under 2.8 eV moved by a mean of 7% (37% at worst). Higher ones are usually too high: 11 moved by a mean of 12% (39% at worst), mostly downwards. The RPA, at r²SCAN's structures, differed from 113 full shells' barriers by a mean of 4%, and VASP's r²SCAN from 14 barriers by 1%. In cells four times as large, 9 barriers at charge +1 moved by a mean of 1.4%, and 3 other saddles weren't found again. Real films have rarer and deeper traps, and other defects, than a few small cells do.", "film_alone": {"atoms_in_a_cell": {"O": 63, "Sn": 21, "Zn": 21}, "density_g_per_cm3": 6.42, "r²SCAN_permittivity_at_Γ_as_a_median_of_three_cells": {"static": 15.03, "optical": 4.12}, "gap_at_Γ_eV": {"r²SCAN": 1.27, "r²SCAN+rVV10": 1.23, "PBEsol": 0.72, "HSE06": 2.41, "DD-PBE0": 3.04}}, "definitions": "A cell's barrier is the highest top on the lowest chain of hops found that takes the guest from its lowest site to a site at least 10 Å away, and counts from the lowest site. The search, in r²SCAN, pulled the guest from the low sites in many directions, ran elastic bands between some of them, converged the saddles that mattered, and relaxed to both sides of each. The other methods were run only at the first site and r²SCAN's one or two highest tops, so they can miss their own highest. It's that atom's own barrier, with no field and no other defect. The charge is the whole cell's, and the barrier has no correction for its images. The film's strain energy is that of its atoms as they stand, with the guest taken away, over the untouched film. Its lasting change compares the last site with the first, each emptied and relaxed. Two of the film's atoms count as bonded up to 0.33 Å over their covalent radii's sum, unless both are Si, Ge, B or P and they share two or more N, O or C neighbours. A bond is listed as broken or made only if their distance also changes by over 0.5 Å, and a metal's contacts with metals, Si or Ge aren't listed.", "this_charge's_mean_energy_over_the_stablest_at_mid-gap_eV": {"r²SCAN": 0.0, "HSE06": 0.0}, "mean_barrier_eV": {"r²SCAN": 3.09, "r²SCAN+rVV10": 3.09, "PBEsol": 2.82, "HSE06": 3.12, "DD-PBE0": 3.12}, "methods_spread_percent_of_r²SCAN's": 10, "methods_agree_on_the_cells'_order": true, "rates": {"about": "log₁₀ of the rate a second of such a move, from each method's mean barrier, with an assumed prefactor of 10¹³ a second, no field, and the film and the charge unchanged. An error of 0.2 eV is 1.5 powers of ten at 400 °C.", "100 °C": {"r²SCAN": -28.7, "r²SCAN+rVV10": -28.7, "PBEsol": -25.1, "HSE06": -29.1, "DD-PBE0": -29.1, "r²SCAN's_slowest_and_fastest_cells": [-29.0, -28.5]}, "400 °C": {"r²SCAN": -10.1, "r²SCAN+rVV10": -10.1, "PBEsol": -8.1, "HSE06": -10.4, "DD-PBE0": -10.4, "r²SCAN's_slowest_and_fastest_cells": [-10.3, -10.0]}}, "by_cell": {"cell 1": {"search": "19 paths that a learned potential proposed, 614 pulls and 25 bands met 245 sites and 84 converged saddles, in 26,018 force calls, of which the last 5,084 gained little or nothing. It had gone on from a lower site that was found after it first ended.", "barrier_eV": {"r²SCAN": 3.11, "r²SCAN+rVV10": 3.12, "PBEsol": 2.83, "HSE06": 3.16, "DD-PBE0": 3.16}, "r²SCAN": {"lowest_site": {"film's_bonds_changed": {"broken": {"Zn–O": 3}, "made": {"Zn–O": 4}}, "neighbours_Å": "O 2.06, O 2.15, O 2.18, O 2.20, O 2.20, O 2.31", "guest's_Bader_charge_e": 1.99, "cell's_moment_μB": 0, "film's_strain_energy_eV": 4.93, "atoms_within_3.6_Å_of_the_guest_xyz": "O 1.67 -1.12 0.45; O 1.20 1.77 0.22; O -1.14 -1.33 1.31; O 0.26 0.16 -2.17; O -2.01 -0.18 -0.88; O -1.01 1.52 1.43; Zn -1.71 2.61 0.04; Sn -2.39 -2.00 -0.18; O -1.04 2.40 -1.84; Zn -2.09 0.21 2.46; Sn 0.70 2.32 2.16; Sn -1.80 0.49 -2.75; O -0.97 -3.26 -0.73; Zn -0.12 -2.73 2.18; O 1.64 0.62 3.07; Sn 2.83 -0.67 2.03"}, "highest_top": {"distance_from_the_lowest_site_Å": 8.7, "film's_bonds_changed_since_then": {"broken": {"Zn–O": 15, "Sn–O": 2}, "made": {"Zn–O": 11, "Sn–O": 3}}, "neighbours_Å": "O 1.97, O 2.05, O 2.18, O 2.21, O 2.62, Zn 3.13", "guest's_Bader_charge_e": 1.84, "cell's_moment_μB": 0, "film's_strain_energy_eV": 5.83, "atoms_within_3.6_Å_of_the_guest_xyz": "O -1.95 0.12 -0.25; O 2.02 0.33 0.02; O 0.03 -0.05 -2.18; O 0.58 -2.11 -0.29; O 1.04 -0.92 2.23; Zn -2.43 0.16 1.59; Sn 2.31 -1.64 0.76; Zn -1.99 -0.18 -2.19; Sn 0.21 -2.08 -2.31; Zn -0.96 2.93 0.54; Zn 2.27 1.75 1.37; O -1.63 1.95 2.01; O -1.08 2.79 -1.38; O 0.96 3.05 0.88; O -2.02 -1.63 2.16; Zn 0.12 1.91 -2.88; Zn 2.98 1.33 -1.35"}, "hops": [{"top_eV": 2.82, "neighbours_at_the_top_Å": "O 1.92, O 2.00, O 2.14, O 2.49, O 2.59, Zn 2.77", "next_site_eV": 1.91, "neighbours_there_Å": "O 2.01, O 2.02, O 2.07, O 2.23, O 2.42", "guest_moves_Å": 2.5, "film's_largest_move_Å": 3.5, "lesser_sites_passed": 2}, {"top_eV": 2.19, "neighbours_at_the_top_Å": "O 2.02, O 2.05, O 2.08, O 2.15, O 2.32", "next_site_eV": 1.95, "neighbours_there_Å": "O 2.01, O 2.05, O 2.07, O 2.30, O 2.32, O 2.66", "guest_moves_Å": 0.2, "film's_largest_move_Å": 0.4, "lesser_sites_passed": 2}, {"top_eV": 2.92, "neighbours_at_the_top_Å": "O 1.99, O 2.07, O 2.13, O 2.23, O 2.26, Zn 2.65", "next_site_eV": 1.9, "neighbours_there_Å": "O 2.01, O 2.09, O 2.12, O 2.25, O 2.30, O 2.52", "guest_moves_Å": 3.4, "film's_largest_move_Å": 2.3, "lesser_sites_passed": 3}, {"top_eV": 2.09, "neighbours_at_the_top_Å": "O 2.00, O 2.07, O 2.07, O 2.12", "next_site_eV": 1.34, "neighbours_there_Å": "O 2.03, O 2.06, O 2.12, O 2.19, O 2.23", "guest_moves_Å": 1.6, "film's_largest_move_Å": 1.2, "lesser_sites_passed": 2}, {"top_eV": 2.11, "neighbours_at_the_top_Å": "O 2.05, O 2.05, O 2.08, O 2.37, O 2.58", "next_site_eV": 1.8, "neighbours_there_Å": "O 2.12, O 2.13, O 2.17, O 2.23, O 2.25, O 2.31", "guest_moves_Å": 1.6, "film's_largest_move_Å": 1.4, "lesser_sites_passed": 1}, {"top_eV": 3.11, "neighbours_at_the_top_Å": "O 1.97, O 2.05, O 2.18, O 2.21, O 2.62, Zn 3.13", "next_site_eV": 1.83, "neighbours_there_Å": "O 2.07, O 2.10, O 2.11, O 2.13, O 2.15, Zn 3.05", "guest_moves_Å": 4.2, "film's_largest_move_Å": 2.1, "lesser_sites_passed": 2}], "film's_bonds_changed_at_the_end": {"broken": {"Zn–O": 16, "Sn–O": 2}, "made": {"Zn–O": 15, "Sn–O": 4}}, "lasting_change_in_the_film_eV": 0.31}}, "cell 2": {"search": "3 paths that a learned potential proposed, 172 pulls and 10 bands met 107 sites and 13 converged saddles, in 8,709 force calls, of which the last 5,089 gained little or nothing.", "barrier_eV": {"r²SCAN": 3.07, "r²SCAN+rVV10": 3.07, "PBEsol": 2.82, "HSE06": 3.08, "DD-PBE0": 3.08}, "r²SCAN": {"lowest_site": {"film's_bonds_changed": {"broken": {"Zn–O": 11, "Sn–O": 2}, "made": {"Zn–O": 15, "Sn–O": 1}}, "neighbours_Å": "O 2.07, O 2.10, O 2.12, O 2.13, O 2.25", "guest's_Bader_charge_e": 1.98, "cell's_moment_μB": 0, "film's_strain_energy_eV": 5.4, "atoms_within_3.6_Å_of_the_guest_xyz": "O 0.86 1.44 -1.21; O 0.36 0.11 2.06; O -1.85 0.98 -0.32; O 1.97 -0.67 -0.46; O -1.08 -1.85 0.67; O -1.33 -1.25 -2.03; Zn -0.95 1.51 2.58; Zn 2.26 0.24 2.27; Zn -0.37 2.61 -2.08; Sn -1.21 -3.06 -0.91; Sn -2.91 0.10 -1.82; Sn 2.63 0.27 -2.18; O 0.66 -2.78 -1.94; O -2.26 -0.02 2.74"}, "highest_top": {"distance_from_the_lowest_site_Å": 5.5, "film's_bonds_changed_since_then": {"broken": {"Zn–O": 13, "Sn–O": 1}, "made": {"Zn–O": 12, "Sn–O": 2}}, "neighbours_Å": "O 1.97, O 2.02, O 2.06, O 2.24", "guest's_Bader_charge_e": 1.89, "cell's_moment_μB": 0, "film's_strain_energy_eV": 5.94, "atoms_within_3.6_Å_of_the_guest_xyz": "O -0.15 -0.67 -1.84; O 1.56 0.43 1.21; O -1.17 -0.36 1.65; O -0.79 2.07 0.37; Sn -0.03 0.93 2.74; O 1.25 -2.70 0.41; Sn -1.69 -1.99 -1.66; O -2.86 -0.29 -1.54; Zn 0.29 0.77 -3.22; Sn 3.02 1.45 0.16; Zn 1.27 -2.05 -2.52; O -1.92 -2.97 -0.01; Zn -1.71 -2.49 1.89"}, "hops": [{"top_eV": 2.88, "neighbours_at_the_top_Å": "O 2.00, O 2.03, O 2.03, O 2.21", "next_site_eV": 1.06, "neighbours_there_Å": "O 2.05, O 2.08, O 2.15, O 2.21, O 2.34", "guest_moves_Å": 2.9, "film's_largest_move_Å": 2.9}, {"top_eV": 1.36, "neighbours_at_the_top_Å": "O 2.00, O 2.02, O 2.22, O 2.54, O 2.61", "next_site_eV": 0.12, "neighbours_there_Å": "O 2.11, O 2.13, O 2.14, O 2.25, O 2.36, O 2.65", "guest_moves_Å": 2.0, "film's_largest_move_Å": 0.6}, {"top_eV": 1.39, "neighbours_at_the_top_Å": "O 2.04, O 2.09, O 2.13, O 2.26, O 2.54, O 2.63", "next_site_eV": 0.9, "neighbours_there_Å": "O 2.06, O 2.15, O 2.16, O 2.18, O 2.19, O 2.39", "guest_moves_Å": 1.4, "film's_largest_move_Å": 2.4, "lesser_sites_passed": 1}, {"top_eV": 3.07, "neighbours_at_the_top_Å": "O 1.97, O 2.02, O 2.06, O 2.24", "next_site_eV": 0.32, "neighbours_there_Å": "O 2.05, O 2.12, O 2.20, O 2.23, O 2.24, O 2.38", "guest_moves_Å": 3.5, "film's_largest_move_Å": 2.4, "lesser_sites_passed": 1}, {"top_eV": 2.61, "neighbours_at_the_top_Å": "O 2.04, O 2.09, O 2.17, O 2.26, O 2.27", "next_site_eV": 0.6, "neighbours_there_Å": "O 2.02, O 2.10, O 2.12, O 2.19, O 2.21, O 2.30", "guest_moves_Å": 4.0, "film's_largest_move_Å": 3.5, "lesser_sites_passed": 3}], "film's_bonds_changed_at_the_end": {"broken": {"Zn–O": 21, "Sn–O": 4}, "made": {"Zn–O": 21, "Sn–O": 2}}, "lasting_change_in_the_film_eV": -0.55}}}, "run_times": ["further relaxations at one charge, in r²SCAN at the searches' cutoff, in our DFT code, 2 runs (106 atoms): 69 to 82 s each on one H100.", "a stretch of the search for hops, in r²SCAN at the searches' cutoff, in our DFT code, 7 runs (106 atoms): 337 to 753 s each on one H100.", "searches for saddles and their ends with a learned potential, and not DFT, 6 runs (106 atoms): 433 to 645 s each on one shared H100.", "saddles from proposed paths, in r²SCAN at the searches' cutoff, in our DFT code, 3 runs (106 atoms): 82 to 201 s each on one H100.", "relaxations of the film with the guest taken out, in r²SCAN at the searches' cutoff, in our DFT code, 3 runs (105 atoms): 318 to 571 s each on 4 vCPUs (AMD EPYC 9755).", "single points in r²SCAN, with the search for lower states, in our DFT code, 9 runs (105 to 106 atoms): 123 to 745 s each on 8 vCPUs (AMD EPYC 9755).", "bands that could complete a lower chain, in r²SCAN at the searches' cutoff, in our DFT code, 3 runs (106 atoms): 28 to 64 s each on one H100.", "single points in r²SCAN, then r²SCAN+rVV10, then PBEsol, with the search for lower states, in our DFT code, 6 runs (106 atoms): 165 to 263 s each on 8 vCPUs (AMD EPYC 9755).", "single points in HSE06, then DD-PBE0, with the search for lower states, in our DFT code, 6 runs (106 atoms): 29 to 79 s each on one H100."]}